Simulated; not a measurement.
{"formula": "Cu2HgSnSeS3", "space_group": "Cm", "property": "electronic permittivity and Born charges", "method": {"name": "HSE06 perturbation theory, with the ions held, on the structure from r²SCAN", "program": "dft", "known_error": "In our tests of HSE06 on 19 crystals without moments, the electronic permittivity was typically 2% from the measured one, and at worst 35% too low."}, "notes": ["HSE06, or a U, can also open a gap in a crystal that is really a metal, and an insulator's response then doesn't apply to it.", "The structure's stability wasn't tested in HSE06.", "The remaining notes are on the crystal's structure and ground state.", "The ground state's two gaps alone don't show whether spin–orbit coupling has inverted the bands.", "r²SCAN puts Cu's and Ag's filled d levels too high, so such a compound's gap is typically 0.6 to 1.1 eV too narrow, and can close."], "caution": "Some of these results are doubtful; see the notes after them.", "values": {"electronic_permittivity": null, "refractive_index": null, "principal_refractive_indices": null, "birefringence": null, "reflectance_below_the_gap": null, "electronic_polarisability_Å3_per_formula_unit": null, "electronic_permittivity_tensor": null, "born_charges_e": null}, "structure": {"cell": {"a": 7.993, "b": 7.996, "c": 6.811, "beta": 125.59}, "sites": [["Cu", "4b", 0, 0.2354, 0], ["Hg", "2a", 0.4927, 0, 0.4815], ["Sn", "2a", 0.9855, 0, 0.4834], ["Se", "2a", 0.3779, 0, 0.7762], ["S", "2a", 0.8892, 0, 0.7654], ["S", "4b", 0.351, 0.2607, 0.2053]], "relaxed_in": "r²SCAN", "starting_structure": "a calculated one from the Open Quantum Materials Database"}, "ground_state": {"method": "r²SCAN", "program": "dft", "energy_above_hull_meV_per_atom": 26, "magnetic_order": "none"}, "notes_on_the_results": {"notes": ["The numbers that follow are only as calculated, and are too unsure to count as results. The response to a field didn't converge with the k-points of our usual mesh, and no finer one was run.", "Electronic permittivity ε∞, with the ions held: 7.83 along b, and from 8.18 to 8.59 in the plane of a and c, with a mean of 8.20. Well below the gap and above the vibrations, the mean gives a refractive index of 2.863, and the birefringence is 0.133.", "Born charges in e, as means over directions: Cu +0.99, Hg +2.79 (principal values +2.41, +2.98 and +2.99), Sn +3.10, Se −1.72 (principal values −2.46, −1.60 and −1.11), S1 −2.01 (principal values −2.95, −1.84 and −1.23), S2 −2.08 (principal values −2.95, −1.91 and −1.37).", "The crystal has no gap in r²SCAN, and a separate run found one of 0.62 eV in HSE06. Band gap in HSE06, with spin–orbit coupling: 0.61 eV, against 0.62 eV without it.", "Where the gap without exact exchange is narrow or closed, as it is here, HSE06's electronic permittivity can be far off."]}, "run_times": {"this_property": ["HSE06 single point (8 atoms, 48 k-points): 24 s on 16 vCPUs (AMD EPYC).", "HSE06 DFPT permittivity and Born charges with their ground state (8 atoms, 48 k-points): 22 min on 16 vCPUs (AMD EPYC).", "Together these used 5.9 vCPU-hours."]}}